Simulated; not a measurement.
{"material": "amorphous Zr₀.₇Al₀.₃O₁.₈₅ on GaN", "family": "amorphous insulators on GaN and silicon carbide", "design": {"channel": "GaN", "host": "Zr", "guest": "Al", "share": 0.3, "nitrogen": 0}, "what": "one periodic stack of amorphous Zr₀.₇Al₀.₃O₁.₈₅ and GaN(0001), with two interfaces", "formula": "Al12Ga120Zr28H18N120O83", "method": "Quenched from the melt with the learned potential PET-MAD, and partly relaxed in r²SCAN with the channel's inner planes held. The barriers use this stack's line-up, HSE06 edges for the channel, and dielectric-dependent PBE0 edges for the vibrating glass. The channel is two mirrored halves, whose backs are capped with hydrogen and face each other across a gap.", "check_against_measurements": {"summary": "Barriers for holes were compared with 18 photoemission values from three groups, mostly of simple oxides on GaN. A change of insulator within one group's values was 0.63 eV off, against 1.03 eV for predicting no change, but among the metal oxides alone it was hardly better than predicting no change. Barriers for electrons failed the same check (1.6 eV off, no better than no change), and oxynitrides, the interface's own dipole and the other properties are unchecked.", "properties": {"barrier for holes": {"bar": "missed, with an error in a change of 0.63 eV, where 0.5 was allowed and predicting no change gives 1.03", "least_change_taken_as_resolved": "0.65 eV"}}, "failed": {"barrier for electrons": "an error in a change of 1.63 eV, against a bar of 0.50 and 1.60 for predicting no change"}}, "caveats": ["The hybrid's gaps of these glasses can miss those of real films by about 2 eV either way. Silica's is 9.9 eV against a measured 8.9 (Afanas'ev and Stesmans, 2000), and MgO's barriers on GaN are 2.3 eV for holes and 0.1 for electrons, against a measured 1.2 and 2.8 (Supardan and colleagues, 2019)."], "caution": "Some of these results are doubtful; see the notes after them.", "against_photoemission": "This very pair wasn't compared. In the check's ZrO₂ on GaN, the insulator's conduction edge over the channel's valence edge is 0.32 eV below one group's measured value, and the barrier for holes is 0.75 eV above one group's measured value. This design may miss by another amount.", "quench_ps": 13.8, "barriers_ev": {"electrons": 1.669, "holes": 1.208}, "r2scan_gap_at_one_k_point_ev": 2.391, "largest_force_left_ev_angstrom": 0.06, "structure_from_learned_potential": {"lattice_angstrom": [[9.567, 5.524, 0.0], [-9.567, 5.524, 0.0], [0.0, 0.0, 46.052]], "sites_fractional": [["Ga", 0.0008, 0.5011, 0.6088], ["Ga", 0.1686, 0.8349, 0.6097], ["Ga", 0.0025, 0.0047, 0.61], ["Ga", 0.1675, 0.3342, 0.61], ["Ga", 0.3306, 0.664, 0.6107], ["Ga", 0.3337, 0.165, 0.6089], ["Ga", 0.4988, 0.4984, 0.6077], ["Ga", 0.6689, 0.8341, 0.6089], ["Ga", 0.5013, 0.0004, 0.6091], ["Ga", 0.6645, 0.3336, 0.6076], ["Ga", 0.8324, 0.6682, 0.6097], ["Ga", 0.8343, 0.1662, 0.6071], ["N", 0.1665, 0.6675, 0.5956], ["N", 0.3339, 0.9976, 0.5949], ["N", 0.1676, 0.1688, 0.5954], ["N", 0.3321, 0.4994, 0.5955], ["N", 0.4987, 0.8301, 0.5963], ["N", 0.4984, 0.3309, 0.5944], ["N", 0.6672, 0.6662, 0.5949], ["N", 0.8358, 0.0012, 0.5946], ["N", 0.6678, 0.1679, 0.5948], ["N", 0.834, 0.5026, 0.5954], ["N", 0.9999, 0.8357, 0.5965], ["N", 0.002, 0.3358, 0.595], ["Ga", 0.167, 0.667, 0.5532], ["Ga", 0.3333, 0.9995, 0.5529], ["Ga", 0.1667, 0.1671, 0.5532], ["Ga", 0.3328, 0.4999, 0.5531], ["Ga", 0.4995, 0.8324, 0.5535], ["Ga", 0.4994, 0.3326, 0.5525], ["Ga", 0.6671, 0.6667, 0.5528], ["Ga", 0.834, 0.9999, 0.5526], ["Ga", 0.6666, 0.1666, 0.5526], ["Ga", 0.8338, 0.5008, 0.5529], ["Ga", 0.0, 0.8339, 0.5535], ["Ga", 0.0009, 0.3341, 0.5528], ["N", 0.0, 0.5, 0.539], ["N", 0.1667, 0.8333, 0.539], ["N", 0.0, 0.0, 0.539], ["N", 0.1667, 0.3333, 0.539], ["N", 0.3333, 0.6667, 0.539], ["N", 0.3333, 0.1667, 0.539], ["N", 0.5, 0.5, 0.539], ["N", 0.6667, 0.8333, 0.539], ["N", 0.5, 0.0, 0.539], ["N", 0.6667, 0.3333, 0.539], ["N", 0.8333, 0.6667, 0.539], ["N", 0.8333, 0.1667, 0.539], ["Ga", 0.0, 0.5, 0.4965], ["Ga", 0.1667, 0.8333, 0.4965], ["Ga", 0.0, 0.0, 0.4965], ["Ga", 0.1667, 0.3333, 0.4965], ["Ga", 0.3333, 0.6667, 0.4965], ["Ga", 0.3333, 0.1667, 0.4965], ["Ga", 0.5, 0.5, 0.4965], ["Ga", 0.6667, 0.8333, 0.4965], ["Ga", 0.5, 0.0, 0.4965], ["Ga", 0.6667, 0.3333, 0.4965], ["Ga", 0.8333, 0.6667, 0.4965], ["Ga", 0.8333, 0.1667, 0.4965], ["N", 0.1667, 0.6667, 0.4826], ["N", 0.3333, 1.0, 0.4826], ["N", 0.1667, 0.1667, 0.4826], ["N", 0.3333, 0.5, 0.4826], ["N", 0.5, 0.8333, 0.4826], ["N", 0.5, 0.3333, 0.4826], ["N", 0.6667, 0.6667, 0.4826], ["N", 0.8333, 1.0, 0.4826], ["N", 0.6667, 0.1667, 0.4826], ["N", 0.8333, 0.5, 0.4826], ["N", 0.0, 0.8333, 0.4826], ["N", 1.0, 0.3333, 0.4826], ["Ga", 0.1667, 0.6667, 0.4401], ["Ga", 0.3333, 1.0, 0.4401], ["Ga", 0.1667, 0.1667, 0.4401], ["Ga", 0.3333, 0.5, 0.4401], ["Ga", 0.5, 0.8333, 0.4401], ["Ga", 0.5, 0.3333, 0.4401], ["Ga", 0.6667, 0.6667, 0.4401], ["Ga", 0.8333, 1.0, 0.4401], ["Ga", 0.6667, 0.1667, 0.4401], ["Ga", 0.8333, 0.5, 0.4401], ["Ga", 0.0, 0.8333, 0.4401], ["Ga", 1.0, 0.3333, 0.4401], ["N", 0.0, 0.5, 0.4262], ["N", 0.1667, 0.8333, 0.4262], ["N", 0.0, 0.0, 0.4262], ["N", 0.1667, 0.3333, 0.4262], ["N", 0.3333, 0.6667, 0.4262], ["N", 0.3333, 0.1667, 0.4262], ["N", 0.5, 0.5, 0.4262], ["N", 0.6667, 0.8333, 0.4262], ["N", 0.5, 0.0, 0.4262], ["N", 0.6667, 0.3333, 0.4262], ["N", 0.8333, 0.6667, 0.4262], ["N", 0.8333, 0.1667, 0.4262], ["Ga", 0.0, 0.5, 0.3837], ["Ga", 0.1667, 0.8333, 0.3837], ["Ga", 0.0, 0.0, 0.3837], ["Ga", 0.1667, 0.3333, 0.3837], ["Ga", 0.3333, 0.6667, 0.3837], ["Ga", 0.3333, 0.1667, 0.3837], ["Ga", 0.5, 0.5, 0.3837], ["Ga", 0.6667, 0.8333, 0.3837], ["Ga", 0.5, 0.0, 0.3837], ["Ga", 0.6667, 0.3333, 0.3837], ["Ga", 0.8333, 0.6667, 0.3837], ["Ga", 0.8333, 0.1667, 0.3837], ["N", 0.1667, 0.6667, 0.3698], ["N", 0.3333, 1.0, 0.3698], ["N", 0.1667, 0.1667, 0.3698], ["N", 0.3333, 0.5, 0.3698], ["N", 0.5, 0.8333, 0.3698], ["N", 0.5, 0.3333, 0.3698], ["N", 0.6667, 0.6667, 0.3698], ["N", 0.8333, 1.0, 0.3698], ["N", 0.6667, 0.1667, 0.3698], ["N", 0.8333, 0.5, 0.3698], ["N", 0.0, 0.8333, 0.3698], ["N", 1.0, 0.3333, 0.3698], ["H", 0.3333, 1.0, 0.3476], ["H", 0.1667, 0.1667, 0.3476], ["H", 0.3333, 0.5, 0.3476], ["H", 0.5, 0.8333, 0.3476], ["H", 0.6667, 0.6667, 0.3476], ["H", 0.6667, 0.1667, 0.3476], ["H", 0.8333, 0.5, 0.3476], ["H", 0.0, 0.8333, 0.3476], ["H", 1.0, 0.3333, 0.3476], ["Ga", 0.0025, 0.5, 0.0019], ["Ga", 0.1639, 0.8293, 0.9992], ["Ga", 0.0059, 0.9994, 0.0008], ["Ga", 0.1587, 0.3272, 0.9996], ["Ga", 0.336, 0.6706, 0.998], ["Ga", 0.3328, 0.1698, 0.9995], ["Ga", 0.504, 0.5002, 0.0001], ["Ga", 0.6683, 0.8278, 0.9981], ["Ga", 0.5056, 0.002, 0.9999], ["Ga", 0.6646, 0.3343, 0.0024], ["Ga", 0.8381, 0.6703, 0.0014], ["Ga", 0.831, 0.1651, 0.0029], ["N", 0.1709, 0.6679, 0.0141], ["N", 0.3339, 0.9998, 0.0114], ["N", 0.1678, 0.1682, 0.0149], ["N", 0.3315, 0.4993, 0.0108], ["N", 0.5036, 0.8328, 0.0131], ["N", 0.4971, 0.333, 0.0153], ["N", 0.668, 0.6668, 0.0147], ["N", 0.8338, 0.9955, 0.0125], ["N", 0.6647, 0.1668, 0.0159], ["N", 0.8352, 0.5011, 0.014], ["N", 0.0043, 0.8343, 0.0155], ["N", 0.9991, 0.3324, 0.0157], ["Ga", 0.168, 0.6674, 0.0563], ["Ga", 0.3334, 0.0001, 0.0553], ["Ga", 0.1671, 0.1672, 0.0566], ["Ga", 0.3329, 0.5, 0.0551], ["Ga", 0.5007, 0.833, 0.0557], ["Ga", 0.4991, 0.3332, 0.0569], ["Ga", 0.6668, 0.6671, 0.0565], ["Ga", 0.8331, 0.9983, 0.0559], ["Ga", 0.666, 0.1664, 0.0573], ["Ga", 0.8337, 0.5003, 0.0566], ["Ga", 0.001, 0.8336, 0.0569], ["Ga", 0.0005, 0.3334, 0.0571], ["N", 0.0, 0.5, 0.0703], ["N", 0.1667, 0.8333, 0.0703], ["N", 0.0, 0.0, 0.0703], ["N", 0.1667, 0.3333, 0.0703], ["N", 0.3333, 0.6667, 0.0703], ["N", 0.3333, 0.1667, 0.0703], ["N", 0.5, 0.5, 0.0703], ["N", 0.6667, 0.8333, 0.0703], ["N", 0.5, 0.0, 0.0703], ["N", 0.6667, 0.3333, 0.0703], ["N", 0.8333, 0.6667, 0.0703], ["N", 0.8333, 0.1667, 0.0703], ["Ga", 0.0, 0.5, 0.1128], ["Ga", 0.1667, 0.8333, 0.1128], ["Ga", 0.0, 0.0, 0.1128], ["Ga", 0.1667, 0.3333, 0.1128], ["Ga", 0.3333, 0.6667, 0.1128], ["Ga", 0.3333, 0.1667, 0.1128], ["Ga", 0.5, 0.5, 0.1128], ["Ga", 0.6667, 0.8333, 0.1128], ["Ga", 0.5, 0.0, 0.1128], ["Ga", 0.6667, 0.3333, 0.1128], ["Ga", 0.8333, 0.6667, 0.1128], ["Ga", 0.8333, 0.1667, 0.1128], ["N", 0.1667, 0.6667, 0.1267], ["N", 0.3333, 1.0, 0.1267], ["N", 0.1667, 0.1667, 0.1267], ["N", 0.3333, 0.5, 0.1267], ["N", 0.5, 0.8333, 0.1267], ["N", 0.5, 0.3333, 0.1267], ["N", 0.6667, 0.6667, 0.1267], ["N", 0.8333, 1.0, 0.1267], ["N", 0.6667, 0.1667, 0.1267], ["N", 0.8333, 0.5, 0.1267], ["N", 0.0, 0.8333, 0.1267], ["N", 1.0, 0.3333, 0.1267], ["Ga", 0.1667, 0.6667, 0.1692], ["Ga", 0.3333, 1.0, 0.1692], ["Ga", 0.1667, 0.1667, 0.1692], ["Ga", 0.3333, 0.5, 0.1692], ["Ga", 0.5, 0.8333, 0.1692], ["Ga", 0.5, 0.3333, 0.1692], ["Ga", 0.6667, 0.6667, 0.1692], ["Ga", 0.8333, 1.0, 0.1692], ["Ga", 0.6667, 0.1667, 0.1692], ["Ga", 0.8333, 0.5, 0.1692], ["Ga", 0.0, 0.8333, 0.1692], ["Ga", 1.0, 0.3333, 0.1692], ["N", 0.0, 0.5, 0.1831], ["N", 0.1667, 0.8333, 0.1831], ["N", 0.0, 0.0, 0.1831], ["N", 0.1667, 0.3333, 0.1831], ["N", 0.3333, 0.6667, 0.1831], ["N", 0.3333, 0.1667, 0.1831], ["N", 0.5, 0.5, 0.1831], ["N", 0.6667, 0.8333, 0.1831], ["N", 0.5, 0.0, 0.1831], ["N", 0.6667, 0.3333, 0.1831], ["N", 0.8333, 0.6667, 0.1831], ["N", 0.8333, 0.1667, 0.1831], ["Ga", 0.0, 0.5, 0.2256], ["Ga", 0.1667, 0.8333, 0.2256], ["Ga", 0.0, 0.0, 0.2256], ["Ga", 0.1667, 0.3333, 0.2256], ["Ga", 0.3333, 0.6667, 0.2256], ["Ga", 0.3333, 0.1667, 0.2256], ["Ga", 0.5, 0.5, 0.2256], ["Ga", 0.6667, 0.8333, 0.2256], ["Ga", 0.5, 0.0, 0.2256], ["Ga", 0.6667, 0.3333, 0.2256], ["Ga", 0.8333, 0.6667, 0.2256], ["Ga", 0.8333, 0.1667, 0.2256], ["N", 0.1667, 0.6667, 0.2395], ["N", 0.3333, 1.0, 0.2395], ["N", 0.1667, 0.1667, 0.2395], ["N", 0.3333, 0.5, 0.2395], ["N", 0.5, 0.8333, 0.2395], ["N", 0.5, 0.3333, 0.2395], ["N", 0.6667, 0.6667, 0.2395], ["N", 0.8333, 1.0, 0.2395], ["N", 0.6667, 0.1667, 0.2395], ["N", 0.8333, 0.5, 0.2395], ["N", 0.0, 0.8333, 0.2395], ["N", 1.0, 0.3333, 0.2395], ["H", 0.3333, 1.0, 0.2616], ["H", 0.1667, 0.1667, 0.2616], ["H", 0.3333, 0.5, 0.2616], ["H", 0.5, 0.8333, 0.2616], ["H", 0.6667, 0.6667, 0.2616], ["H", 0.6667, 0.1667, 0.2616], ["H", 0.8333, 0.5, 0.2616], ["H", 0.0, 0.8333, 0.2616], ["H", 1.0, 0.3333, 0.2616], ["O", 0.5505, 0.0065, 0.9604], ["O", 0.988, 0.4961, 0.65], ["Zr", 0.2572, 0.4552, 0.8897], ["O", 0.8384, 0.7609, 0.9133], ["O", 0.6709, 0.6776, 0.6985], ["Zr", 0.0349, 0.5187, 0.7461], ["Zr", 0.2702, 0.2173, 0.8481], ["O", 0.8479, 0.0121, 0.8175], ["O", 0.8859, 0.0398, 0.6962], ["O", 0.2576, 0.9541, 0.7983], ["Zr", 0.0276, 0.8635, 0.9319], ["O", 0.8605, 0.3236, 0.7448], ["O", 0.8192, 0.4798, 0.6953], ["O", 0.7581, 0.4048, 0.8693], ["Zr", 0.8815, 0.1553, 0.7313], ["Zr", 0.4118, 0.0222, 0.8914], ["Al", 0.9968, 0.0867, 0.8788], ["Zr", 0.6444, 0.4976, 0.6737], ["O", 0.0979, 0.2761, 0.9608], ["O", 0.5114, 0.4895, 0.6468], ["O", 0.1462, 0.3242, 0.6507], ["O", 0.6363, 0.5219, 0.9121], ["O", 0.6454, 0.1059, 0.8058], ["O", 0.2753, 0.6529, 0.8975], ["O", 0.9938, 0.3073, 0.6938], ["O", 0.5896, 0.0936, 0.8608], ["Al", 0.9956, 0.173, 0.6679], ["O", 0.063, 0.4354, 0.7898], ["Zr", 0.8877, 0.8632, 0.833], ["O", 0.5627, 0.2786, 0.7657], ["O", 0.9844, 0.7572, 0.8609], ["O", 0.7221, 0.6482, 0.8468], ["Zr", 0.832, 0.8507, 0.6774], ["O", 0.3365, 0.9891, 0.7002], ["Zr", 0.8201, 0.3183, 0.6705], ["O", 0.014, 0.0271, 0.6513], ["O", 0.1292, 0.7866, 0.9597], ["O", 0.8195, 0.1893, 0.9644], ["O", 0.7124, 0.8445, 0.647], ["O", 0.5754, 0.8101, 0.8418], ["O", 0.2062, 0.4961, 0.7445], ["Zr", 0.0131, 0.6748, 0.6762], ["O", 0.3117, 0.3494, 0.9188], ["Zr", 0.8063, 0.6046, 0.8822], ["Al", 0.3628, 0.3417, 0.7169], ["Al", 0.6973, 0.6624, 0.9416], ["O", 0.3258, 0.2065, 0.96], ["O", 0.8345, 0.4769, 0.8104], ["O", 0.3962, 0.4641, 0.8574], ["O", 0.0859, 0.5031, 0.859], ["Zr", 0.1566, 0.647, 0.9326], ["O", 0.2767, 0.2681, 0.8058], ["O", 0.151, 0.8222, 0.6499], ["Zr", 0.3493, 0.6789, 0.7697], ["Zr", 0.7714, 0.597, 0.7888], ["O", 0.1147, 0.6707, 0.822], ["O", 0.0362, 0.1922, 0.7567], ["O", 0.678, 0.3485, 0.6482], ["O", 0.079, 0.4063, 0.9141], ["Zr", 0.1439, 0.7158, 0.8669], ["O", 0.7305, 0.0013, 0.7525], ["O", 0.4693, 0.2087, 0.8203], ["O", 0.5663, 0.4761, 0.8014], ["O", 0.4572, 0.8564, 0.7924], ["Zr", 0.2001, 0.491, 0.6797], ["Zr", 0.4295, 0.9975, 0.8179], ["Al", 0.4417, 0.305, 0.787], ["Zr", 0.5284, 0.6129, 0.8279], ["O", 0.5357, 0.3691, 0.7083], ["O", 0.0585, 0.0081, 0.9624], ["O", 0.8787, 0.3013, 0.8372], ["O", 0.3217, 0.1378, 0.6474], ["O", 0.3309, 0.8877, 0.8546], ["O", 0.0777, 0.0653, 0.9112], ["O", 0.5518, 0.5115, 0.9615], ["Zr", 0.6926, 0.2838, 0.8293], ["O", 0.6325, 0.31, 0.9635], ["O", 0.641, 0.7924, 0.956], ["O", 0.1579, 0.7062, 0.7647], ["O", 0.0331, 0.4919, 0.9626], ["O", 0.3625, 0.1591, 0.8777], ["O", 0.0819, 0.0405, 0.848], ["Zr", 0.4981, 0.3403, 0.9332], ["O", 0.8495, 0.7092, 0.9629], ["O", 0.8546, 0.1785, 0.6474], ["O", 0.0065, 0.8392, 0.6944], ["O", 0.3556, 0.5559, 0.8], ["Al", 0.9679, 0.3228, 0.9453], ["O", 0.7045, 0.7528, 0.7981], ["Zr", 0.6883, 0.3463, 0.7334], ["O", 0.2926, 0.6245, 0.6497], ["Al", 0.1706, 0.1868, 0.9409], ["O", 0.2211, 0.1958, 0.7008], ["O", 0.9565, 0.7769, 0.798], ["O", 0.5054, 0.6947, 0.7484], ["Al", 0.0046, 0.4773, 0.8218], ["O", 0.5318, 0.1748, 0.9199], ["O", 0.213, 0.8658, 0.9072], ["Al", 0.1208, 0.7855, 0.7947], ["Zr", 0.5054, 0.9881, 0.6888], ["O", 0.5506, 0.9098, 0.9068], ["O", 0.8256, 0.5425, 0.7519], ["O", 0.3511, 0.714, 0.957], ["Al", 0.6705, 0.1896, 0.9448], ["O", 0.9929, 0.6069, 0.9036], ["O", 0.1086, 0.598, 0.7036], ["O", 0.8354, 0.9176, 0.8718], ["O", 0.8675, 0.1443, 0.8846], ["Al", 0.5157, 0.6756, 0.711], ["Zr", 0.6771, 0.9663, 0.8716], ["Zr", 0.682, 0.9386, 0.7927], ["O", 0.8172, 0.3032, 0.922], ["Al", 0.5215, 0.8479, 0.9435], ["O", 0.3733, 0.5006, 0.7011], ["Zr", 0.1875, 0.3481, 0.7776], ["Zr", 0.2039, 0.0317, 0.679], ["O", 0.3546, 0.3426, 0.7553], ["Zr", 0.9093, 0.3488, 0.8825], ["O", 0.6815, 0.182, 0.7031], ["O", 0.494, 0.8111, 0.698], ["O", 0.834, 0.6655, 0.6521], ["O", 0.1365, 0.2693, 0.8694], ["O", 0.524, 0.0112, 0.648]]}, "structure_after_r2scan": {"lattice_angstrom": [[9.567, 5.524, 0.0], [-9.567, 5.524, 0.0], [0.0, 0.0, 46.052]], "sites_fractional": [["Ga", 0.0003, 0.5006, 0.6088], ["Ga", 0.168, 0.834, 0.6097], ["Ga", 0.002, 0.0042, 0.6099], ["Ga", 0.167, 0.3334, 0.6099], ["Ga", 0.33, 0.6632, 0.6106], ["Ga", 0.333, 0.1641, 0.609], ["Ga", 0.4985, 0.4982, 0.6076], ["Ga", 0.6684, 0.8336, 0.6088], ["Ga", 0.5007, 0.9999, 0.6091], ["Ga", 0.664, 0.3332, 0.6075], ["Ga", 0.832, 0.6678, 0.6096], ["Ga", 0.8336, 0.1657, 0.6069], ["N", 0.1661, 0.6669, 0.5955], ["N", 0.3335, 0.9971, 0.5949], ["N", 0.1671, 0.1683, 0.5954], ["N", 0.3317, 0.4987, 0.5955], ["N", 0.4984, 0.8298, 0.5964], ["N", 0.4978, 0.3304, 0.5945], ["N", 0.6671, 0.6659, 0.5949], ["N", 0.8355, 0.0009, 0.5946], ["N", 0.6673, 0.1676, 0.5948], ["N", 0.8336, 0.5023, 0.5954], ["N", 0.9995, 0.8354, 0.5965], ["N", 0.0017, 0.3355, 0.595], ["Ga", 0.1669, 0.667, 0.5532], ["Ga", 0.3333, 0.9994, 0.553], ["Ga", 0.1666, 0.1671, 0.5531], ["Ga", 0.3326, 0.4998, 0.5531], ["Ga", 0.4994, 0.8324, 0.5535], ["Ga", 0.4993, 0.3325, 0.5525], ["Ga", 0.6672, 0.6667, 0.5528], ["Ga", 0.834, 0.9999, 0.5526], ["Ga", 0.6665, 0.1666, 0.5526], ["Ga", 0.8337, 0.5009, 0.5529], ["Ga", 0.9999, 0.8338, 0.5535], ["Ga", 0.0009, 0.3341, 0.5528], ["N", 0.0, 0.5, 0.539], ["N", 0.1667, 0.8333, 0.539], ["N", 0.0, 0.0, 0.539], ["N", 0.1667, 0.3333, 0.539], ["N", 0.3333, 0.6667, 0.539], ["N", 0.3333, 0.1667, 0.539], ["N", 0.5, 0.5, 0.539], ["N", 0.6667, 0.8333, 0.539], ["N", 0.5, 0.0, 0.539], ["N", 0.6667, 0.3333, 0.539], ["N", 0.8333, 0.6667, 0.539], ["N", 0.8333, 0.1667, 0.539], ["Ga", 0.0, 0.5, 0.4965], ["Ga", 0.1667, 0.8333, 0.4965], ["Ga", 0.0, 0.0, 0.4965], ["Ga", 0.1667, 0.3333, 0.4965], ["Ga", 0.3333, 0.6667, 0.4965], ["Ga", 0.3333, 0.1667, 0.4965], ["Ga", 0.5, 0.5, 0.4965], ["Ga", 0.6667, 0.8333, 0.4965], ["Ga", 0.5, 0.0, 0.4965], ["Ga", 0.6667, 0.3333, 0.4965], ["Ga", 0.8333, 0.6667, 0.4965], ["Ga", 0.8333, 0.1667, 0.4965], ["N", 0.1667, 0.6667, 0.4826], ["N", 0.3333, 1.0, 0.4826], ["N", 0.1667, 0.1667, 0.4826], ["N", 0.3333, 0.5, 0.4826], ["N", 0.5, 0.8333, 0.4826], ["N", 0.5, 0.3333, 0.4826], ["N", 0.6667, 0.6667, 0.4826], ["N", 0.8333, 1.0, 0.4826], ["N", 0.6667, 0.1667, 0.4826], ["N", 0.8333, 0.5, 0.4826], ["N", 0.0, 0.8333, 0.4826], ["N", 1.0, 0.3333, 0.4826], ["Ga", 0.1667, 0.6667, 0.4401], ["Ga", 0.3333, 1.0, 0.4401], ["Ga", 0.1667, 0.1667, 0.4401], ["Ga", 0.3333, 0.5, 0.4401], ["Ga", 0.5, 0.8333, 0.4401], ["Ga", 0.5, 0.3333, 0.4401], ["Ga", 0.6667, 0.6667, 0.4401], ["Ga", 0.8333, 1.0, 0.4401], ["Ga", 0.6667, 0.1667, 0.4401], ["Ga", 0.8333, 0.5, 0.4401], ["Ga", 0.0, 0.8333, 0.4401], ["Ga", 1.0, 0.3333, 0.4401], ["N", 0.0, 0.5, 0.4262], ["N", 0.1667, 0.8333, 0.4262], ["N", 0.0, 0.0, 0.4262], ["N", 0.1667, 0.3333, 0.4262], ["N", 0.3333, 0.6667, 0.4262], ["N", 0.3333, 0.1667, 0.4262], ["N", 0.5, 0.5, 0.4262], ["N", 0.6667, 0.8333, 0.4262], ["N", 0.5, 0.0, 0.4262], ["N", 0.6667, 0.3333, 0.4262], ["N", 0.8333, 0.6667, 0.4262], ["N", 0.8333, 0.1667, 0.4262], ["Ga", 0.0, 0.5, 0.3837], ["Ga", 0.1667, 0.8333, 0.3837], ["Ga", 0.0, 0.0, 0.3837], ["Ga", 0.1667, 0.3333, 0.3837], ["Ga", 0.3333, 0.6667, 0.3837], ["Ga", 0.3333, 0.1667, 0.3837], ["Ga", 0.5, 0.5, 0.3837], ["Ga", 0.6667, 0.8333, 0.3837], ["Ga", 0.5, 0.0, 0.3837], ["Ga", 0.6667, 0.3333, 0.3837], ["Ga", 0.8333, 0.6667, 0.3837], ["Ga", 0.8333, 0.1667, 0.3837], ["N", 0.1667, 0.6667, 0.3698], ["N", 0.3333, 1.0, 0.3698], ["N", 0.1667, 0.1667, 0.3698], ["N", 0.3333, 0.5, 0.3698], ["N", 0.5, 0.8333, 0.3698], ["N", 0.5, 0.3333, 0.3698], ["N", 0.6667, 0.6667, 0.3698], ["N", 0.8333, 1.0, 0.3698], ["N", 0.6667, 0.1667, 0.3698], ["N", 0.8333, 0.5, 0.3698], ["N", 0.0, 0.8333, 0.3698], ["N", 1.0, 0.3333, 0.3698], ["H", 0.3333, 1.0, 0.3476], ["H", 0.1667, 0.1667, 0.3476], ["H", 0.3333, 0.5, 0.3476], ["H", 0.5, 0.8333, 0.3476], ["H", 0.6667, 0.6667, 0.3476], ["H", 0.6667, 0.1667, 0.3476], ["H", 0.8333, 0.5, 0.3476], ["H", 0.0, 0.8333, 0.3476], ["H", 1.0, 0.3333, 0.3476], ["Ga", 0.0021, 0.5004, 0.0016], ["Ga", 0.1628, 0.8294, 0.9991], ["Ga", 0.0053, 1.0, 0.001], ["Ga", 0.1582, 0.3277, 0.9995], ["Ga", 0.3353, 0.6714, 0.9978], ["Ga", 0.3321, 0.1702, 0.9996], ["Ga", 0.5034, 0.5006, 0.0001], ["Ga", 0.6674, 0.828, 0.9981], ["Ga", 0.5051, 0.0026, 0.9999], ["Ga", 0.664, 0.3345, 0.0022], ["Ga", 0.8372, 0.671, 0.0013], ["Ga", 0.8306, 0.1656, 0.0027], ["N", 0.1705, 0.6682, 0.0139], ["N", 0.3334, 1.0, 0.0113], ["N", 0.1676, 0.169, 0.0149], ["N", 0.3311, 0.5, 0.0108], ["N", 0.5032, 0.8333, 0.013], ["N", 0.4968, 0.3334, 0.0151], ["N", 0.6674, 0.6673, 0.0147], ["N", 0.8332, 0.996, 0.0125], ["N", 0.6644, 0.1672, 0.0158], ["N", 0.835, 0.5017, 0.0137], ["N", 0.004, 0.8348, 0.0154], ["N", 0.9989, 0.3331, 0.0155], ["Ga", 0.1679, 0.6675, 0.0562], ["Ga", 0.3332, 0.0001, 0.0553], ["Ga", 0.1671, 0.1674, 0.0566], ["Ga", 0.3327, 0.5001, 0.0551], ["Ga", 0.5007, 0.8331, 0.0557], ["Ga", 0.499, 0.3333, 0.0568], ["Ga", 0.6667, 0.6672, 0.0565], ["Ga", 0.833, 0.9984, 0.0558], ["Ga", 0.6659, 0.1666, 0.0572], ["Ga", 0.8337, 0.5004, 0.0564], ["Ga", 0.0009, 0.8336, 0.0569], ["Ga", 0.0004, 0.3335, 0.057], ["N", 0.0, 0.5, 0.0703], ["N", 0.1667, 0.8333, 0.0703], ["N", 0.0, 0.0, 0.0703], ["N", 0.1667, 0.3333, 0.0703], ["N", 0.3333, 0.6667, 0.0703], ["N", 0.3333, 0.1667, 0.0703], ["N", 0.5, 0.5, 0.0703], ["N", 0.6667, 0.8333, 0.0703], ["N", 0.5, 0.0, 0.0703], ["N", 0.6667, 0.3333, 0.0703], ["N", 0.8333, 0.6667, 0.0703], ["N", 0.8333, 0.1667, 0.0703], ["Ga", 0.0, 0.5, 0.1128], ["Ga", 0.1667, 0.8333, 0.1128], ["Ga", 0.0, 0.0, 0.1128], ["Ga", 0.1667, 0.3333, 0.1128], ["Ga", 0.3333, 0.6667, 0.1128], ["Ga", 0.3333, 0.1667, 0.1128], ["Ga", 0.5, 0.5, 0.1128], ["Ga", 0.6667, 0.8333, 0.1128], ["Ga", 0.5, 0.0, 0.1128], ["Ga", 0.6667, 0.3333, 0.1128], ["Ga", 0.8333, 0.6667, 0.1128], ["Ga", 0.8333, 0.1667, 0.1128], ["N", 0.1667, 0.6667, 0.1267], ["N", 0.3333, 1.0, 0.1267], ["N", 0.1667, 0.1667, 0.1267], ["N", 0.3333, 0.5, 0.1267], ["N", 0.5, 0.8333, 0.1267], ["N", 0.5, 0.3333, 0.1267], ["N", 0.6667, 0.6667, 0.1267], ["N", 0.8333, 1.0, 0.1267], ["N", 0.6667, 0.1667, 0.1267], ["N", 0.8333, 0.5, 0.1267], ["N", 0.0, 0.8333, 0.1267], ["N", 1.0, 0.3333, 0.1267], ["Ga", 0.1667, 0.6667, 0.1692], ["Ga", 0.3333, 1.0, 0.1692], ["Ga", 0.1667, 0.1667, 0.1692], ["Ga", 0.3333, 0.5, 0.1692], ["Ga", 0.5, 0.8333, 0.1692], ["Ga", 0.5, 0.3333, 0.1692], ["Ga", 0.6667, 0.6667, 0.1692], ["Ga", 0.8333, 1.0, 0.1692], ["Ga", 0.6667, 0.1667, 0.1692], ["Ga", 0.8333, 0.5, 0.1692], ["Ga", 0.0, 0.8333, 0.1692], ["Ga", 1.0, 0.3333, 0.1692], ["N", 0.0, 0.5, 0.1831], ["N", 0.1667, 0.8333, 0.1831], ["N", 0.0, 0.0, 0.1831], ["N", 0.1667, 0.3333, 0.1831], ["N", 0.3333, 0.6667, 0.1831], ["N", 0.3333, 0.1667, 0.1831], ["N", 0.5, 0.5, 0.1831], ["N", 0.6667, 0.8333, 0.1831], ["N", 0.5, 0.0, 0.1831], ["N", 0.6667, 0.3333, 0.1831], ["N", 0.8333, 0.6667, 0.1831], ["N", 0.8333, 0.1667, 0.1831], ["Ga", 0.0, 0.5, 0.2256], ["Ga", 0.1667, 0.8333, 0.2256], ["Ga", 0.0, 0.0, 0.2256], ["Ga", 0.1667, 0.3333, 0.2256], ["Ga", 0.3333, 0.6667, 0.2256], ["Ga", 0.3333, 0.1667, 0.2256], ["Ga", 0.5, 0.5, 0.2256], ["Ga", 0.6667, 0.8333, 0.2256], ["Ga", 0.5, 0.0, 0.2256], ["Ga", 0.6667, 0.3333, 0.2256], ["Ga", 0.8333, 0.6667, 0.2256], ["Ga", 0.8333, 0.1667, 0.2256], ["N", 0.1667, 0.6667, 0.2395], ["N", 0.3333, 1.0, 0.2395], ["N", 0.1667, 0.1667, 0.2395], ["N", 0.3333, 0.5, 0.2395], ["N", 0.5, 0.8333, 0.2395], ["N", 0.5, 0.3333, 0.2395], ["N", 0.6667, 0.6667, 0.2395], ["N", 0.8333, 1.0, 0.2395], ["N", 0.6667, 0.1667, 0.2395], ["N", 0.8333, 0.5, 0.2395], ["N", 0.0, 0.8333, 0.2395], ["N", 1.0, 0.3333, 0.2395], ["H", 0.3333, 1.0, 0.2616], ["H", 0.1667, 0.1667, 0.2616], ["H", 0.3333, 0.5, 0.2616], ["H", 0.5, 0.8333, 0.2616], ["H", 0.6667, 0.6667, 0.2616], ["H", 0.6667, 0.1667, 0.2616], ["H", 0.8333, 0.5, 0.2616], ["H", 0.0, 0.8333, 0.2616], ["H", 1.0, 0.3333, 0.2616], ["O", 0.5495, 0.0077, 0.9602], ["O", 0.9864, 0.4957, 0.6498], ["Zr", 0.2546, 0.4534, 0.8896], ["O", 0.8366, 0.7598, 0.9132], ["O", 0.6687, 0.6772, 0.6983], ["Zr", 0.0336, 0.5194, 0.7462], ["Zr", 0.2671, 0.2152, 0.8478], ["O", 0.8389, 0.01, 0.8191], ["O", 0.8833, 0.0397, 0.696], ["O", 0.2555, 0.9549, 0.7979], ["Zr", 0.024, 0.8646, 0.9322], ["O", 0.8599, 0.3247, 0.7442], ["O", 0.8167, 0.4797, 0.6951], ["O", 0.7544, 0.4039, 0.8693], ["Zr", 0.8809, 0.1556, 0.7312], ["Zr", 0.409, 0.02, 0.8914], ["Al", 0.9937, 0.086, 0.8788], ["Zr", 0.6431, 0.4977, 0.6735], ["O", 0.0979, 0.278, 0.9607], ["O", 0.511, 0.4905, 0.6467], ["O", 0.1432, 0.3225, 0.6505], ["O", 0.6331, 0.5222, 0.912], ["O", 0.6416, 0.1057, 0.8058], ["O", 0.2727, 0.6507, 0.8975], ["O", 0.9915, 0.3061, 0.6935], ["O", 0.5847, 0.0919, 0.8606], ["Al", 0.9911, 0.1718, 0.6674], ["O", 0.0598, 0.4353, 0.7894], ["Zr", 0.8842, 0.8623, 0.8333], ["O", 0.5609, 0.2808, 0.7655], ["O", 0.9819, 0.7569, 0.8611], ["O", 0.7199, 0.6486, 0.847], ["Zr", 0.8296, 0.8506, 0.6774], ["O", 0.3346, 0.9871, 0.7001], ["Zr", 0.8184, 0.3185, 0.6706], ["O", 0.0103, 0.0264, 0.6511], ["O", 0.1271, 0.788, 0.9596], ["O", 0.8188, 0.19, 0.9642], ["O", 0.7098, 0.8442, 0.647], ["O", 0.5715, 0.8083, 0.8419], ["O", 0.2057, 0.4985, 0.7445], ["Zr", 0.0115, 0.6746, 0.6762], ["O", 0.3092, 0.3471, 0.9185], ["Zr", 0.8044, 0.6037, 0.8824], ["Al", 0.363, 0.343, 0.717], ["Al", 0.6946, 0.6619, 0.9415], ["O", 0.3245, 0.2063, 0.96], ["O", 0.8313, 0.4758, 0.8102], ["O", 0.3924, 0.4603, 0.8572], ["O", 0.0849, 0.5017, 0.8585], ["Zr", 0.1555, 0.6494, 0.9323], ["O", 0.2738, 0.2677, 0.8055], ["O", 0.149, 0.8196, 0.6497], ["Zr", 0.347, 0.6803, 0.7696], ["Zr", 0.7694, 0.5977, 0.7889], ["O", 0.1106, 0.67, 0.8217], ["O", 0.037, 0.1941, 0.7562], ["O", 0.6769, 0.3484, 0.648], ["O", 0.076, 0.4025, 0.9135], ["Zr", 0.1409, 0.7142, 0.8665], ["O", 0.7312, 0.0035, 0.753], ["O", 0.4664, 0.2094, 0.8202], ["O", 0.5641, 0.4769, 0.8015], ["O", 0.4544, 0.8571, 0.7925], ["Zr", 0.198, 0.4899, 0.6794], ["Zr", 0.4264, 0.9977, 0.8179], ["Al", 0.4401, 0.3062, 0.7871], ["Zr", 0.5249, 0.6112, 0.8281], ["O", 0.535, 0.3701, 0.7082], ["O", 0.0562, 0.0095, 0.9625], ["O", 0.8754, 0.3008, 0.8372], ["O", 0.3179, 0.1369, 0.6475], ["O", 0.3266, 0.8867, 0.8545], ["O", 0.075, 0.0646, 0.9113], ["O", 0.5495, 0.5114, 0.9614], ["Zr", 0.6895, 0.2836, 0.8296], ["O", 0.6317, 0.3105, 0.9633], ["O", 0.6392, 0.7927, 0.9559], ["O", 0.1556, 0.7073, 0.7646], ["O", 0.0319, 0.4931, 0.9621], ["O", 0.3568, 0.1539, 0.8774], ["O", 0.0768, 0.0394, 0.8476], ["Zr", 0.4957, 0.34, 0.9331], ["O", 0.8471, 0.7105, 0.9629], ["O", 0.8514, 0.1787, 0.6471], ["O", 0.0049, 0.8392, 0.694], ["O", 0.3546, 0.5579, 0.7999], ["Al", 0.967, 0.3234, 0.945], ["O", 0.7017, 0.7531, 0.7982], ["Zr", 0.6871, 0.3472, 0.7334], ["O", 0.2916, 0.6224, 0.6495], ["Al", 0.1691, 0.1868, 0.941], ["O", 0.2227, 0.1954, 0.7013], ["O", 0.9538, 0.777, 0.7981], ["O", 0.5032, 0.6977, 0.7481], ["Al", 0.0012, 0.4761, 0.8216], ["O", 0.5296, 0.1747, 0.9196], ["O", 0.2095, 0.8611, 0.9073], ["Al", 0.1185, 0.7866, 0.7946], ["Zr", 0.5048, 0.9879, 0.6888], ["O", 0.5489, 0.9099, 0.9066], ["O", 0.8243, 0.5432, 0.752], ["O", 0.35, 0.7157, 0.9569], ["Al", 0.6691, 0.1901, 0.9445], ["O", 0.9896, 0.6011, 0.9028], ["O", 0.1051, 0.5957, 0.7035], ["O", 0.8324, 0.9162, 0.8724], ["O", 0.865, 0.1445, 0.8841], ["Al", 0.5134, 0.6752, 0.7108], ["Zr", 0.6763, 0.9668, 0.8711], ["Zr", 0.6776, 0.9373, 0.7929], ["O", 0.8156, 0.3029, 0.9217], ["Al", 0.5206, 0.8494, 0.9433], ["O", 0.3714, 0.5003, 0.7011], ["Zr", 0.1868, 0.3495, 0.7775], ["Zr", 0.2023, 0.0312, 0.6794], ["O", 0.3548, 0.346, 0.7553], ["Zr", 0.9075, 0.3497, 0.8823], ["O", 0.6799, 0.183, 0.7031], ["O", 0.4932, 0.8104, 0.6973], ["O", 0.8322, 0.6655, 0.6519], ["O", 0.1341, 0.267, 0.8694], ["O", 0.5219, 0.0128, 0.648]]}, "definitions": "The barrier for holes is the channel's valence edge less the insulator's, and that for electrons is the insulator's conduction edge less the channel's. By our own rule, the glass's valence edge passes over one filled level for every 20 anions, which in oxides usually puts it 0.2 to 0.7 eV under the highest, and with nitrogen can put it further. Its conduction edge passes over up to as many empty levels that are spread over fewer than ten atoms.", "notes_on_the_results": {"known_limit": "Against 12 measured cases on GaN and SiC, ten of this method's conduction edges were within about 0.8 eV, as often high as low. MgO's was about 3 eV too low, and that of an oxide of Al and Ti 1.5 eV too high. So a change in the barrier for electrons between insulators was no better than predicting none. "}, "run_times": ["r²SCAN and HSE06 on the channel's crystal (4 atoms): 11 s on 16 vCPUs (Intel Xeon).", "melt, quench and vibrations of the glass with PET-MAD, 6 runs (114 atoms): 1,701 to 1,749 s each on 4 vCPUs (AMD EPYC).", "r²SCAN relaxation of the glass in the DFT code, 6 runs (114 atoms): 88 to 669 s each on 16 vCPUs (AMD EPYC).", "levels of the glass in the DFT code, once with HSE06 and twice with dielectric-dependent PBE0, 6 runs (114 atoms): 209 to 320 s each on 16 vCPUs (AMD EPYC).", "melt and quench of the insulator on the channel with PET-MAD, 10 runs (291 atoms): 603 to 2,010 s each on 16 vCPUs (AMD EPYC, Intel Xeon).", "r²SCAN relaxation of the stack in the DFT code, 10 runs (381 atoms): 273 to 712 s each on 16 vCPUs (AMD EPYC)."]}